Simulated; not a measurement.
{"formula": "(C12H10O4N2)Cl2", "space_group": "C2", "property": "effective masses", "method": {"name": "r²SCAN+rVV10 without spin–orbit coupling or phonons, as the bare bands' conductivity masses, averaged over each edge's carriers at 300 K", "program": "The DFT code and BoltzTraP2 26.3.1"}, "notes": ["A carrier's mass is the harmonic mean over directions.", "The distance to the next band is the least at one k-point, among the states within 0.1 eV of the edge.", "Values are capped at 50 mₑ. A heavier mass is only rough, and the interpolation's noise can make it far too light.", "Coordinates of k are in the reciprocal axes of the conventional cell.", "The remaining notes are on the crystal's structure and ground state.", "In a crystal of molecules, the gap in r²SCAN+rVV10 was typically 35 to 45% narrower than by G₀W₀ in our tests."], "caution": "Some of these results are doubtful; see the notes after them.", "structure": {"cell": {"a": 12.759, "b": 5.944, "c": 8.494, "beta": 99.13}, "sites": [["C", "4c", 0.0213, 0, 0.3049], ["C", "4c", 0.033, 0.1483, 0.4351], ["C", "4c", 0.057, 0.8134, 0.7096], ["C", "4c", 0.0808, 0.0361, 0.1849], ["C", "4c", 0.1036, 0.3276, 0.4369], ["C", "4c", 0.1572, 0.3612, 0.3101], ["H", "4c", 0.0786, 0.9258, 0.0833], ["H", "4c", 0.1075, 0.5594, 0.8406], ["H", "4c", 0.1155, 0.4454, 0.535], ["H", "4c", 0.1807, 0.243, 0.0882], ["H", "4c", 0.2093, 0.5027, 0.3001], ["O", "4c", 0.0549, 0.6871, 0.8372], ["O", "4c", 0.1162, 0.784, 0.6124], ["N", "4c", 0.1444, 0.2154, 0.1889], ["Cl", "4c", 0.1961, 0.2836, 0.8558]], "relaxed_in": "r²SCAN+rVV10", "starting_structure": "a measured one from the Crystallography Open Database"}, "values": {"electron_mass_mₑ": 6.9, "electron_masses_by_direction_mₑ": {"along b": 2.7, "at 3° from a": 22, "at 3° from the normal to the ab plane": "over 50"}, "electron_density_of_states_mass_mₑ": 11, "effective_density_of_conduction_states_at_300_K_per_cm3": 9.8e+20, "conduction_bottom_at": "zone-boundary point k = (0.5, 0.5, −0.5)", "distance_to_the_next_conduction_band_eV": 0.48, "hole_mass_mₑ": 9.0, "hole_masses_by_direction_mₑ": {"at 4° from the normal to the bc plane": 4.6, "along b": 14, "at 4° from c": 23}, "hole_density_of_states_mass_mₑ": 12, "effective_density_of_valence_states_at_300_K_per_cm3": 1.1e+21, "valence_top_at": "Γ", "distance_to_the_next_valence_band_eV": 0.01}, "ground_state": {"method": "r²SCAN+rVV10", "program": "dft", "energy_above_hull_meV_per_atom": 206, "magnetic_order": "none"}, "notes_on_the_results": {"notes": ["Electrons, whose edge lies at the zone-boundary point k = (0.5, 0.5, −0.5): 2.67 mₑ along b, 21.6 at 3° from a and 87 at 3° from the normal to the ab plane, with a harmonic mean of 6.94. Their density-of-states mass, with all bands and valleys, is 11.5 mₑ. At the edge's own wavevector, the next band lies 0.64 eV higher. Among the states within 0.1 eV of the edge, that vertical distance falls to about 0.48 eV.", "HSE06 puts the valence top at zone-boundary point k = (0, 0, 0.5), so the holes' masses may differ from these.", "With spin–orbit coupling the valence top is at a point near k = (0.02, 0.23, −0.5), so the holes' masses may differ from these."], "on_the_method": {"known_error": "We have no test on crystals of molecules or on bands as narrow as its electrons' and holes', whose masses depend strongly on the functional, and whose real carriers often hop as small polarons."}}, "run_times": {"this_property": ["r²SCAN+rVV10 single point with band energies, 4 runs (30 atoms, 30 k-points): from 13 s (bands at 57 k-points) to 61 s (bands at 320 k-points) on 16 vCPUs (AMD EPYC), summing to 2.4 min.", "r²SCAN+rVV10 single point with band energies (30 atoms, 30 k-points, bands at 1 k-point): 16 s on 4 vCPUs (AMD EPYC).", "BoltzTraP2, band interpolation and Boltzmann transport (30 atoms, 6 bands, 304 irreducible k-points): 4 s on 4 vCPUs (AMD EPYC).", "Together these used 40 vCPU-minutes."]}}